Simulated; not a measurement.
{"formula": "ZrO2", "space_group": "Fm-3m", "property": "the electronic and static permittivities, Born charges and optical vibrations at Γ", "method": {"name": "the dielectric response, starting from the crystal as relaxed in LDA", "program": "our DFT code", "run_in": "LDA", "as_run": ["Our DFT code calculated the response to a field and the vibrations at Γ by perturbation theory in LDA, for the relaxed crystal."], "by_quantity": ["birefringence: LDA, of the electrons alone, at long wavelengths; in size", "refractive index: LDA, of the electrons alone, at long wavelengths"], "in_general": "Perturbation theory gives the electronic permittivity and, except in most magnets, the Born charges. Where it can't take the ground state's functional, another stands in. Harmonic vibrations give the ions' part. Against measurements, r²SCAN's electronic permittivity was typically 5% off (HSE06's 2%), at worst 31% high or 66% low, and the top frequency 3%. Across 120 crystals, r²SCAN's static permittivity was typically 4% off below 20, and 21% above. Our DFT code gives the electrons' response and force constants. A repeat uses VASP. Our own scripts take slopes where runs give only forces or Berry phases, impose symmetry and sum rules, find the modes, and apply Gonze and Lee's formulas.", "caveats": ["Pure ZrO₂ is cubic only when very hot. Cubic crystals measured at room temperature usually hold Y or Ca, with O vacancies. This is the pure oxide."]}, "notes": ["Our DFT code calculated the response to a field and the vibrations at Γ by perturbation theory in LDA, for the relaxed crystal."], "values": {"electronic_permittivity": 5.81, "static_permittivity": 36.8, "refractive_index": 2.41, "birefringence": 0, "lowest_optical_vibration_at_Γ_in_cm⁻¹": 264, "highest_vibration_at_Γ_without_the_longitudinal_shift_in_cm⁻¹": 581, "highest_vibration_at_Γ_with_the_longitudinal_shift_in_cm⁻¹": 664}, "structure": {"cell": {"a": 5.026}, "sites": [["Zr", "4a", 0, 0, 0], ["O", "8c", 0.25, 0.25, 0.25]], "relaxed_in": "LDA", "starting_structure": "a measured one from the Crystallography Open Database"}, "notes_on_the_results": {"notes": ["Electronic permittivity ε∞, with the ions held: 5.81. Well below the gap and above the vibrations, the mean gives a refractive index of 2.410.", "Born charges in e, as means over directions: Zr +5.74, O −2.87.", "Static permittivity, with the ions free and the cell held: 36.8. The ions' part comes from the vibration at 264 cm⁻¹, whose kinetic energy is 74% O and 26% Zr.", "Optical vibrations at Γ, without the longitudinal shift, in cm⁻¹: 264* (×3), 581 (×3). Those marked * are infrared-active. The lowest one's kinetic energy is 74% O and 26% Zr, and the highest one's 100% O. With the field that a long polar wave brings, the highest frequency in any direction is 664 cm⁻¹, and that vibration's kinetic energy is 74% O and 26% Zr."]}, "run_times": {"this_calculation": ["Our DFT code, LDA DFPT Γ-point phonons, permittivity and Born charges with their ground state (3 atoms, 7×7×7 k-mesh, 8×8×8 k-mesh for the field's response in a reduced basis): 15 s on 4 vCPUs (Intel Xeon)."]}}